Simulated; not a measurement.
{"formula": "LiMnIrO6", "space_group": "C2", "property": "refractive index and optical absorption", "method": {"name": "r²SCAN by independent particles, moved to HSE06's gap, without excitons, local fields, phonons or spin–orbit coupling", "program": "dft", "known_error": "In our test on PbTe, whose gap spin–orbit coupling nearly closes, this method falsely made it a solar cell of 28% efficiency."}, "notes": ["Spin–orbit coupling, which is left out, may change the gap and this spectrum.", "The onsets share the error of HSE06's gap. In our tests on 44 magnetic insulators of 3d metals, HSE06 missed the measured gap, mostly an edge of absorption, by 0.7 eV on average, and was usually too wide.", "The remaining notes are on the crystal's structure and ground state.", "With spin–orbit coupling a gap in r²SCAN is usually too narrow, so it needn't be nearer the real one than the gap without.", "The magnetic orders were compared without spin–orbit coupling, which is strong on Ir, and can change which is lowest.", "r²SCAN can choose the wrong magnetic order, or give one to a crystal that really has none."], "caution": "Some of these results are doubtful; see the notes after them.", "values": {"refractive_index_at_long_wavelengths": 4.35, "electronic_permittivity": 18.9, "refractive_index_at_589_nm": 2.56, "refractive_index_at_589_nm_by_polarisation": {"at 42° from c": 2.55, "at 41° from a": 2.58, "along b": 2.63}, "birefringence_at_long_wavelengths": 1.916, "birefringence_at_589_nm": 0.084, "abbe_number": null, "onset_of_direct_absorption_at_1_per_μm_eV": 0.84, "onset_above_band_gap_eV": 0.04, "onset_of_direct_absorption_at_10_per_μm_eV": 0.87, "direct_absorption_at_589_nm_per_μm": 29, "efficiency_of_an_ideal_solar_cell_0.5_μm_thick_by_direct_absorption_percent": 25.1}, "structure": {"cell": {"a": 4.935, "b": 8.647, "c": 4.48, "beta": 89.75}, "sites": [["Li", "2a", 0, 0, 0], ["Mn", "2b", 0, 0.659, 0.5], ["Ir", "2b", 0, 0.3295, 0.5], ["O", "4c", 0.3197, 0.3118, 0.7241], ["O", "4c", 0.1859, 0.1742, 0.274], ["O", "4c", 0.1372, 0.496, 0.268]], "relaxed_in": "r²SCAN", "starting_structure": "a calculated one from the Open Quantum Materials Database"}, "ground_state": {"method": "r²SCAN", "program": "dft", "energy_above_hull_meV_per_atom": 147, "magnetic_order": "antiferromagnetic"}, "notes_on_the_results": {"notes": ["Spin–orbit coupling takes much of r²SCAN's gap, so this spectrum, which lacks it, may be far from the real one.", "Every transition is moved up by 0.61 eV, which makes the least direct gap 0.84 eV, as in HSE06. The band gap in HSE06 is 0.80 eV, and without phonons nothing is absorbed between the two.", "The transition across r²SCAN's least direct gap is weak: its Kane energy 2|p|²/m is 0.04 eV, as a mean over polarisations. No transition at that point up to 3.0 eV higher has a mean Kane energy of 1 eV. But absorption is strong just above that gap, so the transition across the least direct gap doesn't describe the edge.", "The polarisations' onsets lie close together: their spread, from where one reaches 1 per μm to where all do, is 0.04 eV.", "Up to 8 eV, the mean ε₂, smoothed by 0.1 eV, has 5 peaks, of which the lowest in energy and the most prominent are 36 at 1.0 eV, 15 at 1.6 eV, 8.4 at 2.5 eV and 7.9 at 7.6 eV.", "Light of 589 nm lies above the direct gap, so the index there is the real part of a complex one, which we haven't tested and which can change fast with the wavelength. The mean index rises by 0.6593 from 656 to 486 nm, for an Abbe number of 2.4, which doesn't count, since the crystal absorbs at or near those wavelengths.", "Sunlight (AM1.5G) offers 54.2 mA/cm² above the band gap of 0.80 eV, of which a film 500 nm thick on a mirror, with no reflection at its front, absorbs 52.4. With only the radiative loss of a perfect absorber with that gap, a film's efficiency would be 25.1%. That is as uncertain as the absorption near the edge.", "The shift exceeds the gap that it corrects, so the strength of the absorption near the edge is uncertain. Where that absorption is strong, the index is uncertain too, even at long wavelengths. In a magnet one shift for all transitions is crude, and those within an ion's own shell, which colour many such crystals, are missing. If p, d or f levels of Ir form a band edge, spin–orbit coupling mixes them, which can brighten a weak or forbidden transition, though not one that parity forbids.", "HSE06 can hold up moments and open a false gap in a compound of a 4d or 5d metal that is really a metal, as many ruthenates and molybdates are.", "The remaining notes are on the crystal's structure and ground state.", "The crystal's relaxation moved far from the starting structure.", "Without a U, the gap in r²SCAN of a compound with moments on an open d shell can be several times too narrow."]}, "run_times": {"this_property": ["HSE06 single point with band energies, 6 runs (18 atoms, 36 k-points, spin-polarised): from 80 s (bands at 1 k-point) to 3.3 min (bands at 15 k-points) on 16 vCPUs (Intel Xeon), summing to 12 min.", "PBEsol+U single point, 7 runs (18 atoms, 18 k-points, spin-polarised): 7 to 15 s each on 4 vCPUs (Intel Xeon), summing to 77 s.", "PBEsol+U search for the lowest filling of the orbitals (18 atoms, 18 k-points, spin-polarised, light settings): 86 s on 4 vCPUs (Intel Xeon).", "r²SCAN single point with independent-particle optics (18 atoms, 216 k-points, 108-point k-mesh for the optics, 137 bands, k·p interpolation between the k-points, spin-polarised): 41 s on 16 vCPUs (AMD EPYC).", "r²SCAN single point with independent-particle optics (18 atoms, 216 k-points, 1 k-point for the optics, 41 empty bands, spin-polarised): 23 s on 16 vCPUs (AMD EPYC).", "Together these used 3.6 vCPU-hours."]}}